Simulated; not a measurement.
{"formula": "Zr2TiPt9", "space_group": "P4/mmm", "property": "relaxed structure and formation energy", "method": {"name": "r²SCAN", "program": "our DFT code", "known_error": "On alloys and other crystals with few anions or none in our tests, it missed measured formation enthalpies by 0.05 eV per atom and volumes by 1.5% on average. Its competing phases and elements may have used any of our builds. Put on one zero, their energies agreed within 0.13 meV per atom in nine of ten, but about one magnetic run in fifty ended in another state."}, "notes": ["A learned potential took the relaxation's first steps, and DFT finished it. No distortion of lower symmetry was looked for, except any that an order of spins or orbitals brings, so the crystal may be unstable against one.", "The values with spin–orbit coupling rest on a further run, with no atom moved. All the others leave it out. In our tests on six compounds, our DFT code and VASP differed by 0.01 eV per atom on average in the coupling's effect on the formation energy.", "The hull is built from a list of measured and predicted phases of these elements, in the same method. Most of those were relaxed by a learned potential and then loosely by DFT, which in a few left the potential's cell as it was.", "In our tests the cohesive energies of 22 transition metals missed by 0.4 eV per atom on average, and a compound carries its elements' errors in proportion.", "The states at the Fermi level are averaged over about 0.1 eV.", "A label such as Pt1 counts that element's sites, in the structure's order.", "The formation energy is relative to ω-Zr (lower in r²SCAN than its usual form), ω-Ti (lower in r²SCAN than its usual form) and fcc Pt.", "Our list of phases has no other structure of this formula, so none was compared."], "values": {"formation_energy_eV_per_atom": -1.038, "energy_above_hull_meV_per_atom": 14, "cohesive_energy_eV_per_atom": 6.64, "band_gap_eV": 0.0, "states_at_fermi_level_per_eV_per_atom": 0.15, "unenhanced_sommerfeld_coefficient_mJ_per_K2_per_mol_of_atoms": 0.36, "density_g_per_cm3": 17.31, "volume_Å3_per_atom": 15.87, "magnetic_order": "none", "formation_energy_with_spin_orbit_eV_per_atom": -1.011, "band_gap_with_spin_orbit_eV": 0.0, "states_at_fermi_level_with_spin_orbit_per_eV_per_atom": 0.15, "dimensions_of_bonding": 3, "is_polar": false, "nearest_neighbours_Å": {"Pt–Pt": 2.77, "Ti–Pt": 2.77, "Zr–Pt": 2.82}, "neighbours": {"Zr": "12 Pt (4 at 2.82 and 8 at 2.85 Å) [cuboctahedron]", "Ti": "12 Pt (8 at 2.77 and 4 at 2.82 Å) [cuboctahedron]", "Pt1": "8 Pt at 2.77 Å and 4 Ti at 2.82 Å [cuboctahedron]", "Pt2": "8 Pt (4 at 2.82 and 4 at 2.84 Å) and 4 Zr at 2.85 Å [cuboctahedron]", "Pt3": "4 Zr at 2.82 Å and 8 Pt (4 at 2.84 and 4 at 2.85 Å) [cuboctahedron]", "Pt4": "2 Ti at 2.77 Å, 8 Pt (2 at 2.77, 4 at 2.82 and 2 at 2.85 Å) and 2 Zr at 2.85 Å [cuboctahedron]"}, "shortest_distances_of_other_pairs_Å": {"Zr–Ti": 3.95, "Zr–Zr": 3.99, "Ti–Ti": 3.99}, "lowest_mixture_of_other_formulas": [{"formula": "ZrPt3", "space_group": "P6_3/mmc", "share_of_atoms": 0.667, "formation_energy_eV_per_atom": -1.119, "structure_is_from": "the Materials Project"}, {"formula": "TiPt3", "space_group": "P6_3/mmc", "share_of_atoms": 0.333, "formation_energy_eV_per_atom": -0.919, "structure_is_from": "the Materials Project"}], "energy_above_that_mixture_meV_per_atom": 14}, "structure": {"cell": {"a": 3.99, "c": 11.967}, "sites": [["Zr", "2g", 0, 0, 0.3304], ["Ti", "1a", 0, 0, 0], ["Pt", "1c", 0.5, 0.5, 0], ["Pt", "2e", 0, 0.5, 0.5], ["Pt", "2h", 0.5, 0.5, 0.3305], ["Pt", "4i", 0, 0.5, 0.1606]], "relaxed_in": "r²SCAN", "before_relaxation": {"source": "a calculated one from the Alexandria database", "space_group": "P4/mmm", "cell": {"a": 4.022, "c": 12.041}, "sites": [["Zr", "2g", 0, 0, 0.3304], ["Ti", "1a", 0, 0, 0], ["Pt", "1c", 0.5, 0.5, 0], ["Pt", "2e", 0, 0.5, 0.5], ["Pt", "2h", 0.5, 0.5, 0.3303], ["Pt", "4i", 0, 0.5, 0.1602]]}}, "notes_on_the_results": {"notes": ["No lower state came from starting with parallel or opposed spins.", "Its electrons could fill whole bands, but these overlap the next by at least 0.70 eV."]}, "run_times": {"relaxation_and_ground_state": ["The learned potential PET-MAD, first guess at the structure, which DFT may not use (12 atoms): 15 s on 4 vCPUs (AMD EPYC).", "Our DFT code, r²SCAN single point, 9 runs (12 atoms): from 12 s (243 k-points, light settings) to 26 s (243 k-points, spin-polarised, light settings) on 4 vCPUs, summing to 2.7 min.", "Our DFT code, r²SCAN single point, 3 runs (24 atoms, spin-polarised, light settings): from 12 s (98 k-points) to 21 s (128 k-points) on 16 vCPUs (AMD EPYC), summing to 48 s.", "Our DFT code, r²SCAN relaxation (12 atoms, 196 k-points, 4 steps): 7 s on 16 vCPUs (AMD EPYC).", "Our DFT code, r²SCAN single point with band energies, 2 runs (12 atoms, 256 k-points): 11 s (bands at 126 k-points) and 17 s (bands at 356 k-points) on 16 vCPUs (AMD EPYC).", "Our DFT code, r²SCAN single point with band energies, 2 runs (12 atoms, 256 k-points): 19 s (bands at 10 k-points) and 24 s (bands at 7 k-points) on 4 vCPUs (Intel Xeon).", "Our DFT code, r²SCAN single point with density of states (12 atoms, 150 k-points, 1,200-point k-mesh for the density of states): 13 s on 16 vCPUs (AMD EPYC).", "Our DFT code, r²SCAN+SOC single point with density of states (12 atoms, 150 k-points, 1,200-point k-mesh for the density of states): 41 s on 16 vCPUs (AMD EPYC).", "Together these used 51 vCPU-minutes."]}}